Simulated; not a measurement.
{"formula": "Bi2Te2S", "space_group": "R-3m", "property": "barrier to an ion's migration", "of": {"ion": "Bi", "charge": 3, "mechanism": "interstitial", "path": "the easiest"}, "method": {"name": "HSE06 in a supercell, on paths from nudged elastic bands in the learned potential PET-MAD", "program": "The DFT code, with UPET 0.3.1 and ASE 3.30 for the paths", "known_error": "In our tests on 21 barriers of charged defects in insulators, nearly all of them vacancies, HSE06 missed the measured one by 0.16 eV on average and was too low in 17, where r²SCAN missed by 0.13 eV; none of those had a charge of over 2, for which supercells err more."}, "notes": ["The barrier is the least energy, above the lowest form of one isolated interstitial, at which the hops that were found join into an endless path. The energy to make the interstitial, its binding to other defects, and zero-point motion are left out.", "The potential's own values, the hops' lengths and the size corrections come from structures that the learned potential PET-MAD relaxed and DFT didn't. The potential was trained on r²SCAN, and has no notion of charge.", "Each energy has its own size correction, for the strain between the defect and its periodic copies, which the potential finds in a cell of 320 atoms.", "HSE06 samples the supercell's whole zone with a mesh of 4 k-points.", "The search follows a limited number of forms and hops, and can miss a lower path.", "Fixed settings of the search for hops, unless a run says otherwise: BFGS relaxes the defect's forms to 0.015 eV/Å or for 150 steps, whichever comes first. A band starts with 5 to 9 images between its ends, and has springs of 1 eV/Å² and the improved tangent. FIRE moves it to 0.3 eV/Å or for 25 steps, and then, with its top image climbing and looser limits for the others, to 0.04 eV/Å or for 80 steps. A band that passes a resting place is split there. A top image that hasn't settled is then moved on its own, by BFGS. A hop is given up if its ends relax to other places, if over 0.12 eV/Å is left on its top image, or if an atom jumps over 2.2 Å between images. In a larger cell BFGS relaxes each form and saddle to 0.01 eV/Å or for 110 steps, with a saddle kept from moving along its band. Any band still running 120 minutes into the search is stopped, and so is any relaxation at 180 minutes.", "Fixed settings of DFT's correction of a hop: it takes up to 10 quasi-Newton steps, which start from the potential's force constants and move no atom over 0.2 Å. They end once the next is predicted to change the energy by under 0.02 eV, or 0.06 after the last that is allowed, and that change is added. A saddle whose first forces reach 0.15 eV/Å (rms) is also tested by a step off it, if any step is left. HSE06 takes its own such steps after the semilocal functional's, from that one's geometry and force constants wherever it has settled the cell.", "The values leave out spin–orbit coupling.", "The remaining notes are on the crystal's structure and ground state.", "The ground state's two gaps alone don't show whether spin–orbit coupling has inverted the bands.", "Without spin–orbit coupling, the gap in r²SCAN+rVV10 of a compound of Pb, Bi or Po can be far wider than the real one, as it is in PbTe and Bi₂Te₃.", "With spin–orbit coupling a gap in r²SCAN+rVV10 is usually too narrow, unless the bands are inverted, so it needn't be nearer the real one than the gap without."], "caution": "Some of these results are doubtful; see the notes after them.", "structure": {"cell": {"a": 4.256, "c": 30.538}, "sites": [["Bi", "6c", 0, 0, 0.3901], ["Te", "6c", 0, 0, 0.2185], ["S", "3a", 0, 0, 0]], "relaxed_in": "r²SCAN+rVV10", "starting_structure": "a measured one from the Crystallography Open Database"}, "values": {"barrier_eV": 1.15, "path_crosses_the_crystal": "in the ab plane", "hops_calculated_in_DFT": [{"between": "two like interstitial sites", "length_Å": 4.26, "direction": "along a", "saddle_above_the_lowest_form_eV": 1.15}], "neighbours_of_the_moving_ion": {"at_the_limiting_saddle": "4 Te at 2.86 to 3.08 Å and 2 Bi at 3.68 to 4.21 Å", "nearest_other_atom_there": "Te at 3.83 Å", "nearest_Te_there_had_they_not_moved": "2.17 to 3.69 Å"}, "size_correction_in_the_barrier_eV": 0.05, "by_the_learned_potential_alone": {"barrier_eV": 1.09, "energies_along_the_limiting_hop_without_size_correction_eV": [0.0, 0.16, 0.69, 1.04, 0.97, 0.93, 0.97, 1.04, 0.69, 0.16, 0.0], "limiting_hop_bows_by_Å": 1.3}}, "ground_state": {"method": "r²SCAN+rVV10", "program": "dft", "energy_above_hull_meV_per_atom": 0, "magnetic_order": "none"}, "notes_on_the_results": {"notes": ["The supercell has 80 atoms and repeats every 14.1 Å, with the crystal's lattice held. The interstitial is made by adding Bi³⁺, against a uniform background charge, so no polaron goes with it. A real interstitial may take a lower charge than that. The lattice is r²SCAN+rVV10's, and HSE06's own could give another barrier. Nothing is added to HSE06 for the dispersion forces that the ground state's method has. The potential has no notion of charge, so its own energies may be those of another charge.", "As the potential relaxes it, without DFT, the interstitial is at (0.33, 0.67, 0.17), with 6 Te at 3.05 Å and 2 Bi at 3.66 Å.", "In the potential, and before any correction for the cell's size, the limiting hop has a resting place on the way, 0.11 eV below the saddle.", "For comparison, r²SCAN+rVV10 by the DFT code puts the limiting saddle 1.20 eV above the same form of the interstitial, with the same correction for the cell's size, where HSE06 has 1.15.", "On the interstitial as r²SCAN+rVV10 had relaxed it, HSE06 found forces of 0.09 eV/Å (rms), and took 1 step, which moved atoms by up to 0.03 Å. On the saddle as r²SCAN+rVV10 had relaxed it, HSE06 found forces of 0.13 eV/Å (rms), and took 1 step, which moved atoms by up to 0.09 Å.", "To the potential this lattice is squeezed, with a mean pressure of 0.7 GPa, which can shift its own values.", "In the supercell the potential has 1.04 eV for the saddle that limits its own easiest path, and on the same structures, with no atom moved, a second potential, PET-OMat, has 0.95 eV.", "The remaining notes are on the crystal's structure and ground state.", "Learned potentials relaxed some other structures of this formula and put them higher, and DFT didn't calculate them, so one may still be lower."]}, "run_times": {"this_property": ["HSE06 single point (5 atoms, 50 k-points): 9 s on 16 vCPUs (AMD EPYC).", "HSE06 single point, 4 runs (81 atoms, 4 k-points, charged cell): 85 s to 2.8 min each on 32 vCPUs (AMD EPYC), summing to 8.2 min.", "r²SCAN+rVV10 single point (5 atoms, 50 k-points): 5 s on 4 vCPUs (AMD EPYC).", "r²SCAN+rVV10 single point, 8 runs (81 atoms, 4 k-points, charged cell): 19 to 81 s each on 16 vCPUs, summing to 4.3 min.", "The learned potential PET-MAD, relaxations and nudged elastic bands for an interstitial's hops (81 atoms, at least 1 path, minima and saddles relaxed again with 321 atoms): 2.7 min on 16 vCPUs (AMD EPYC).", "The learned potential PET-MAD, finite-difference Hessian to precondition DFT's steps, 2 runs (81 atoms): 66 to 67 s each on 4 vCPUs (AMD EPYC).", "Together these used 6.4 vCPU-hours."]}}